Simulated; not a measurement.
{"formula": "CuInTeS", "space_group": "R3m", "property": "Seebeck coefficient against doping and temperature", "of": {"carriers": "electrons"}, "method": {"name": "Boltzmann equation at a constant relaxation time, on r²SCAN's bands with spin–orbit coupling and without rVV10", "program": "The DFT code and BoltzTraP2 26.3.1", "known_error": "In our tests on six undoped semimetals at 300 K, it had the wrong sign in four, and missed the measured coefficients by 9 to 177 μV/K. In later tests with the DFT code on ScAs and WSi₂, whose bands overlap by over 1 eV, it had the right signs, and missed their small coefficients by up to 7 μV/K. Our only test on a doped crystal whose bands overlap by over 0.1 eV in r²SCAN was Cu₃SbSe₄, which is really a semiconductor, and there it missed measured coefficients by up to 340 μV/K."}, "notes": ["BoltzTraP2 interpolated the bands from 699 k-points that symmetry leaves distinct, and misses further points near the edges by about 6 meV.", "Each mass is that of one parabolic band with as many electrons and the same conductivity or Seebeck coefficient. Those are of the electrons alone, and count the undoped crystal's own among them.", "The values without an axis are for grains of all orientations side by side.", "While one sign of carrier conducts, the coefficient depends on how the relaxation time changes with energy, and not on its length. The second set of values has scattering in proportion to the density of states, which in doped crystals missed measurements by more, nearly always falling short, and sometimes had the wrong sign. Among undoped semimetals it had the measured sign in CoSi, NbP, NbAs, TaAs and ScAs, but on r²SCAN's bands not in Fe₂VAl.", "Doping only moves the Fermi level in the static crystal's bands, which is crude at 10²¹ per cm³. Phonon drag and polarons are left out, and whether the crystal can be so doped or so heated isn't calculated.", "The remaining notes are on the crystal's structure and ground state.", "r²SCAN+rVV10 puts Cu's and Ag's filled d levels too high, so such a compound's gap is typically 0.6 to 1.1 eV too narrow, and can close."], "caution": "Some of these results are doubtful; see the notes after them.", "structure": {"cell": {"a": 4.188, "c": 20.178}, "sites": [["Cu", "3a", 0, 0, 0], ["In", "3a", 0, 0, 0.4963], ["Te", "3a", 0, 0, 0.6319], ["S", "3a", 0, 0, 0.114]], "relaxed_in": "r²SCAN+rVV10", "starting_structure": "a calculated one from the Alexandria database"}, "values": {"net_doping_per_cm3": [1e+18, 1e+19, 1e+20, 1e+21], "seebeck_coefficient_microvolt_per_K": {"300 K": [-13, -13, -14, -35], "600 K": [-30, -30, -33, -54], "900 K": [-37, -37, -41, -63]}, "seebeck_coefficient_with_scattering_by_density_of_states_microvolt_per_K": {"300 K": [-5, -5, -8, -10], "600 K": [-9, -9, -11, -28], "900 K": [-12, -12, -15, -37]}, "seebeck_coefficient_by_axis_microvolt_per_K": {"a": {"300 K": [-6, -7, -8, -30], "600 K": [-17, -17, -20, -45], "900 K": [-18, -18, -23, -50]}, "c": {"300 K": [-40, -40, -39, -48], "600 K": [-80, -80, -81, -78], "900 K": [-105, -105, -106, -96]}}, "conductivity_over_relaxation_time_1e18_per_ohm_m_s": {"300 K": [46, 46, 47, 66], "600 K": [49, 49, 50, 70], "900 K": [55, 55, 56, 73]}, "conductivity_over_relaxation_time_by_axis_1e18_per_ohm_m_s": {"a": {"300 K": [55, 55, 55, 71], "600 K": [58, 58, 59, 75], "900 K": [65, 65, 65, 80]}, "c": {"300 K": [28, 28, 30, 55], "600 K": [31, 31, 33, 58], "900 K": [35, 35, 37, 61]}}, "undoped_seebeck_coefficient_microvolt_per_K": {"300 K": -13, "600 K": -30, "900 K": -37}, "undoped_seebeck_coefficient_with_scattering_by_density_of_states_microvolt_per_K": {"300 K": -5, "600 K": -9, "900 K": -12}, "undoped_seebeck_coefficient_by_axis_microvolt_per_K": {"a": {"300 K": -6, "600 K": -17, "900 K": -18}, "c": {"300 K": -40, "600 K": -80, "900 K": -105}}, "undoped_conductivity_over_relaxation_time_1e18_per_ohm_m_s": {"300 K": 46, "600 K": 49, "900 K": 55}, "undoped_conductivity_over_relaxation_time_by_axis_1e18_per_ohm_m_s": {"a": {"300 K": 55, "600 K": 58, "900 K": 65}, "c": {"300 K": 28, "600 K": 31, "900 K": 35}}, "undoped_carriers_of_each_sign_per_cm3": {"300 K": 3.6e+20, "600 K": 4.3e+20, "900 K": 5.4e+20}, "fermi_level_above_the_conduction_band_bottom_eV": {"300 K": [0.17, 0.17, 0.18, 0.29], "600 K": [0.16, 0.16, 0.18, 0.28], "900 K": [0.16, 0.16, 0.17, 0.27]}, "conductivity_mass_in_electron_masses": {"300 K": [0.33, 0.33, 0.34, 0.46], "600 K": [0.38, 0.38, 0.39, 0.48], "900 K": [0.43, 0.44, 0.44, 0.52]}, "seebeck_mass_in_electron_masses": {"300 K": [0.91, 0.91, 0.93, 1.5], "600 K": [1.1, 1.1, 1.1, 1.4], "900 K": [1.2, 1.2, 1.2, 1.3]}, "highest_power_factor_over_relaxation_time_1e10_W_per_m_K2_s": {"300 K": 8.0, "600 K": 20, "900 K": 29}, "doping_at_that_power_factor_per_cm3": {"300 K": 1e+21, "600 K": 1e+21, "900 K": 1e+21}, "seebeck_coefficient_at_that_power_factor_microvolt_per_K": {"300 K": -35, "600 K": -54, "900 K": -63}, "overlap_of_these_bands_eV": 0.3}, "ground_state": {"method": "r²SCAN+rVV10", "program": "dft", "energy_above_hull_meV_per_atom": 102, "magnetic_order": "none"}, "notes_on_the_results": {"notes": ["The undoped crystal's own electrons and holes change the coefficient by 10 μV/K or more up to 10²⁰ per cm³ at 300 K, up to 10²¹ at 600 K and up to 10²¹ at 900 K, and the second set's often at heavier doping and lower temperature too. Those values hang on the overlap, and on giving electrons and holes the same relaxation time. r²SCAN can close a real gap. HSE06 gives these bands no gap.", "The bands have an overlap of 0.30 eV, against an overlap of 0.49 eV without spin–orbit coupling. A narrow gap or an overlap can change much with the method, and these results with it.", "Within 0.3 eV of their bottom, the conduction bands have minima at a point near k = (0.05, 0.15, 0.18) (12 valleys, in one spin–orbit branch) and at the zone-boundary point k = (0, 0.5, 1) (3 valleys, 0.26 eV higher). Here k is in the reciprocal axes of the conventional cell. Valleys with a barrier of under 15 meV between them count as one. Where the coupling parts the spins, a valley that is named for a point may lie beside it.", "If the real crystal has a gap, even HSE06 may leave it too narrow or closed, since the structure was relaxed without one, which can move the bonds that set it.", "The undoped values hang on the overlap, and the coefficient above all on the assumption that electrons and holes have the same relaxation time.", "The highest power factor is sought among the dopings of 10¹⁷ to 10²¹ per cm³ that give the coefficient the carriers' own sign, and leave the Fermi level within 0.5 eV of the overlap. At 300, 600 and 900 K it is still rising at one of those limits. At 300, 600 and 900 K its coefficient is under 100 μV/K in size, so the carriers' own conduction of heat would leave a poor thermoelectric."]}, "run_times": {"this_property": ["r²SCAN single point, 2 runs (4 atoms): 5 s (108 k-points) and 30 s (2,048 k-points) on 4 vCPUs (Intel Xeon).", "r²SCAN single point with band energies, 3 runs (4 atoms, 500 k-points): from 12 s (bands at 31 k-points) to 25 s (bands at 38 k-points) on 4 vCPUs (Intel Xeon), summing to 57 s.", "r²SCAN single point with band energies (4 atoms, 500 k-points, bands at 740 k-points): 21 s on 16 vCPUs (Intel Xeon).", "r²SCAN+SOC single point with band energies, 4 runs (4 atoms, 500 k-points): from 7 s (bands at 48 k-points) to 35 s (bands at 261 k-points) on 16 vCPUs, summing to 61 s.", "BoltzTraP2, band interpolation and Boltzmann transport (4 atoms, 8 bands, 699 irreducible k-points): 32 s on 4 vCPUs (AMD EPYC).", "BoltzTraP2, band interpolation and search for valleys (4 atoms, 8 bands, 699 irreducible k-points): 31 s on 4 vCPUs (AMD EPYC).", "Together these used 32 vCPU-minutes."]}}